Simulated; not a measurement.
{"formula": "Zn2V3O8", "space_group": "C2/m", "property": "refractive index and optical absorption", "method": {"name": "r²SCAN+U by independent particles, moved to HSE06's gap, without excitons, local fields, phonons or spin–orbit coupling", "program": "dft", "known_error": "We have no test on magnets, and in our tests on 54 other crystals with direct gaps over 1.2 eV, it missed the refractive index measured below the gap by 3% on average."}, "notes": ["The onsets share the error of HSE06's gap. In our tests on seven magnetic oxides of Ti or V, HSE06's gap was 0.9 to 2.2 eV wider than the measured one.", "The remaining notes are on the crystal's structure and ground state.", "r²SCAN+U can choose the wrong magnetic order, or give one to a crystal that really has none.", "A U can give moments to a compound with one d electron that really has none, as it does the metal SrVO₃, and VO₂, whose ions really pair."], "caution": "Some of these results are doubtful; see the notes after them.", "values": {"refractive_index_at_long_wavelengths": 2.3, "electronic_permittivity": 5.28, "refractive_index_at_589_nm": 2.43, "refractive_index_at_589_nm_by_polarisation": {"at 12° from a": 2.22, "along b": 2.37, "at 25° from c": 2.66}, "birefringence_at_long_wavelengths": 0.348, "birefringence_at_589_nm": 0.443, "abbe_number": null, "onset_of_direct_absorption_at_1_per_μm_eV": 2.65, "onset_above_band_gap_eV": 0.08, "onset_of_direct_absorption_at_10_per_μm_eV": 3.12, "direct_absorption_at_589_nm_per_μm": 0, "efficiency_of_an_ideal_solar_cell_0.5_μm_thick_by_direct_absorption_percent": 9.0}, "structure": {"cell": {"a": 9.859, "b": 5.848, "c": 4.905, "beta": 102.15}, "sites": [["Zn", "4i", 0.2892, 0, 0.9081], ["V", "2a", 0, 0, 0], ["V", "4h", 0, 0.2655, 0.5], ["O", "4i", 0.0997, 0, 0.356], ["O", "4i", 0.3948, 0, 0.6152], ["O", "8j", 0.1189, 0.2281, 0.8552]], "relaxed_in": "r²SCAN+U (U = 1 eV on V)", "starting_structure": "a calculated one from the Alexandria database"}, "ground_state": {"method": "r²SCAN+U", "program": "dft", "energy_above_hull_meV_per_atom": 46, "magnetic_order": "antiferromagnetic"}, "notes_on_the_results": {"notes": ["Every transition is moved up by 1.50 eV, which makes the least direct gap 2.59 eV, as in HSE06. The band gap in HSE06 is 2.57 eV, and without phonons nothing is absorbed between the two.", "The transition across r²SCAN+U's least direct gap is forbidden or nearly so: its Kane energy 2|p|²/m is under 0.01 eV. No transition at that point up to 3.0 eV higher has a mean Kane energy of 1 eV.", "Some polarisation reaches 1 per μm at 2.63 eV, and at 2.94 eV all of them do, a spread of 0.30 eV. The first polarisation lies at 34° from c and the last at 19° from b, 70° apart. In between, the strongest absorption falls back to 1.9 per μm, at 2.88 eV.", "Up to 10 eV, the mean ε₂, smoothed, has peaks of 2.5 at 3.2 eV, 5.3 at 5.1 eV and 6.8 at 8.1 eV.", "The mean index rises by 0.1535 from 656 to 486 nm, for an Abbe number of 9.3, which doesn't count, since the crystal absorbs at or near those wavelengths.", "Sunlight (AM1.5G) offers 5.4 mA/cm² above the band gap of 2.57 eV, of which a film 500 nm thick on a mirror, with no reflection at its front, absorbs 4.3. With only the radiative loss of a perfect absorber with that gap, a film's efficiency would be 9.0%. That is as uncertain as the absorption near the edge.", "The shift exceeds the gap that it corrects, so the strength of the absorption near the edge is uncertain. Where that absorption is strong, the index is uncertain too, even at long wavelengths. In a magnet one shift for all transitions is crude, and those within an ion's own shell, which colour many such crystals, are missing.", "The remaining notes are on the crystal's structure and ground state.", "Another structure of this formula, one from the Materials Project in space group P31c, lies 18 meV per atom below the crystal."]}, "run_times": {"this_property": ["HSE06 single point with band energies (26 atoms, 30 k-points, bands at 10 k-points, spin-polarised): 77 s on 16 vCPUs (AMD EPYC).", "r²SCAN+U single point with independent-particle optics, 2 runs (26 atoms, 192 k-points, spin-polarised): 2.3 min (1 k-point for the optics, 62 empty bands) and 43 min (96 empty bands) on 16 vCPUs (AMD EPYC).", "Together these used 12 vCPU-hours."]}}